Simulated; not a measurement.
{"material": "amorphous SiO₂/largely crystalline HfO₂ with an oxide layer of 50% Ba and 50% La", "family": "dipole layers between amorphous silica and largely crystalline hafnia", "design": {"dopant": "Ba", "codopant": "La", "share": 50}, "added_cations_1e14_per_cm2": {"Ba": 3.63, "La": 3.63}, "method": "Learned potentials made this structure. NEP89 quenched the two films, and PET-MAD relaxed them, and then, with every mass set to 25 u, melted the middle of the stack at 5000 K, held it at 3200 K for 4.5 ps, cooled it to 1400 K in 9 ps and then to 100 K, and relaxed it. r²SCAN at 500 eV (PAW, Γ point, dipole correction) then relaxed it for up to 12 steps, towards 0.12 eV/Å. Atoms tagged 0 stayed where the potentials put them, and those tagged 2 moved as one body. The undoped stacks' and crystalline oxides' values were calculated beforehand in the DFT code, with the same PAW files. A threshold shift is the vacuum step of a blank, which is the same stack with a layer of HfO₂, less this stack's.", "check_against_measurements": "This method missed its check: for six elements, differences between mean shifts were 0.32 V off, where 0.25 was allowed and predicting no change gives 0.44. That supports a large change's direction, and not its size. The other quantities are unchecked. No measured shift was compared for Ba.", "limits": "There is no silicon channel, gate metal or fixed charge, and the layer was put at the interface by hand. The potentials have no explicit long-range electrostatics. PET-MAD's energies favour large dipoles more than r²SCAN's do, so it probably exaggerates differences between layers. The slab's free faces can set its gap. The melt's height is fixed by an assumed volume for each oxide, which the added thickness mostly repeats.", "note": "This is one small glass. Its step scatters from glass to glass by 0.6 to 1.2 V, depending on the layer, so only the mean of many is a prediction. A state's shares are as the DFT code divides it among the atoms, and another division would give other shares.", "zero_of_the_shifts": "The blank only adds HfO₂ to HfO₂, which should shift nothing, yet its vacuum step lies 0.26 ± 0.05 V from that of the stack with no layer, for an unknown cause. So the zero of these shifts is unsure by about that much, and those from the blank were mostly more negative than the measured ones.", "threshold_shift_of_all_cells_V": {"mean": -1.017, "standard_error": 0.071, "cells": 128, "mean_from_the_stack_with_no_layer": -0.752}, "r2SCAN": {"vacuum_step_hafnia_less_silica_eV": -0.328, "slab_gap_eV": 4.028, "highest_filled_state_shares": {"O": 0.93, "Si": 0.0, "Hf": 0.03, "La": 0.03, "Ba": 0.0}, "lowest_empty_state_shares": {"O": 0.63, "Si": 0.09, "Hf": 0.16, "La": 0.05, "Ba": 0.07}, "threshold_shift_V": -1.061, "largest_force_left_eV_per_angstrom": 0.119, "dopants": {"Ba": {"effective_coordination_number": 5.99, "oxygen_bond_angstrom": 2.697, "share_of_its_oxygens_on_Si": 0.5, "share_of_its_oxygens_on_Hf": 0.5}, "La": {"effective_coordination_number": 4.79, "oxygen_bond_angstrom": 2.371, "share_of_its_oxygens_on_Si": 0.11, "share_of_its_oxygens_on_Hf": 0.89}}, "Si_O_Si_bridges": 45, "oxygens_on_one_Si": 6, "O_O_bonds": 0}, "structure_from_the_learned_potentials": {"cell_angstrom": [10.5, 10.5, 30.0], "elements": "O O O Si O O Si Si O O O O O O Si O O Si Si O O O Si O O Si Si Si Si O O O Si Si O O O O O O O O O Si O Si O O O O O O Si Si Si O Si O Si O Si O O Si O Si Si O O O O O O O Hf O O O Hf O O O Hf O O O O Hf Hf Hf O Hf Hf Hf O Hf Hf O Hf O Hf Hf O O O Hf Hf O O O O O Hf O O O Hf O O O Hf Hf O Hf O Hf Hf O O O O O O O O O Hf O O O O O O O O La O O Ba O Ba O O La Ba La O O Ba O La O", "tags": "001010111011001110000110000011110101011110001100110011000111111100001100212122211211121222112121112111212212211112122212222121111112221122221212111111111111111111", "positions_angstrom": [[1.993, 1.491, 9.033], [4.124, 2.274, 7.636], [2.093, 8.716, 12.726], [9.264, 4.665, 6.112], [8.949, 9.028, 10.262], [5.684, 2.677, 5.605], [4.549, 10.174, 9.732], [4.421, 2.445, 11.014], [8.003, 0.906, 10.416], [8.797, 4.752, 7.667], [7.625, 0.229, 15.418], [0.663, 5.698, 9.794], [2.145, 7.383, 8.097], [10.11, 0.345, 8.789], [6.193, 4.896, 10.872], [10.066, 8.011, 12.482], [3.542, 3.326, 9.948], [0.971, 0.713, 8.026], [4.201, 2.12, 6.031], [4.209, 0.537, 5.668], [8.827, 8.846, 6.122], [3.492, 1.95, 12.257], [8.65, 10.355, 9.368], [0.707, 1.694, 6.743], [6.186, 9.282, 6.101], [2.077, 8.446, 6.864], [9.853, 7.606, 6.432], [4.667, 9.713, 6.489], [3.13, 1.315, 13.73], [4.846, 8.228, 12.627], [7.518, 4.829, 11.812], [6.596, 4.601, 9.317], [0.854, 7.152, 9.061], [8.803, 3.874, 11.542], [7.365, 2.613, 7.736], [5.373, 3.662, 11.526], [4.688, 10.034, 8.078], [3.168, 9.937, 10.425], [0.997, 8.158, 10.342], [7.351, 8.086, 12.106], [3.969, 10.366, 13.807], [10.065, 7.369, 8.058], [2.804, 2.816, 5.458], [7.881, 3.848, 8.653], [5.085, 1.208, 10.205], [7.916, 1.098, 12.054], [1.689, 9.894, 7.468], [1.978, 3.761, 7.735], [9.886, 4.922, 12.22], [5.619, 6.406, 10.946], [3.549, 8.567, 6.188], [7.71, 10.076, 8.125], [3.566, 8.807, 13.44], [0.839, 4.979, 11.277], [2.926, 2.761, 8.603], [8.186, 3.61, 5.439], [1.425, 3.113, 6.349], [5.712, 9.067, 10.255], [8.78, 8.802, 11.854], [8.843, 10.286, 12.573], [5.853, 7.955, 11.394], [1.715, 4.003, 17.388], [6.57, 1.22, 12.845], [1.103, 7.746, 11.906], [9.304, 6.249, 5.695], [7.235, 2.443, 6.113], [7.643, 9.903, 6.514], [7.726, 0.898, 5.823], [8.854, 3.54, 9.946], [1.193, 3.47, 11.227], [0.268, 4.088, 5.779], [0.856, 7.983, 5.88], [8.34, 4.874, 24.508], [1.413, 6.02, 19.268], [1.796, 3.121, 24.132], [4.499, 4.45, 16.621], [8.338, 1.374, 24.504], [0.324, 10.122, 22.747], [9.71, 8.371, 23.034], [4.306, 1.21, 20.908], [8.143, 7.169, 14.869], [0.322, 3.123, 22.745], [5.634, 8.363, 19.017], [3.7, 2.248, 14.902], [7.041, 4.897, 20.674], [3.047, 10.129, 22.549], [4.284, 8.381, 20.904], [1.796, 10.122, 24.135], [1.796, 6.62, 24.128], [7.047, 6.622, 24.136], [6.684, 2.563, 19.546], [8.419, 3.369, 20.287], [4.462, 8.374, 23.031], [3.03, 10.098, 20.525], [3.09, 8.374, 24.501], [8.252, 9.899, 20.435], [8.123, 6.554, 20.37], [4.112, 6.908, 18.727], [7.043, 3.121, 24.133], [1.616, 0.986, 20.134], [5.314, 1.278, 19.035], [8.958, 5.465, 14.588], [0.648, 1.373, 24.561], [6.711, 10.281, 19.188], [3.091, 4.871, 24.499], [9.71, 1.372, 23.033], [0.146, 1.147, 18.897], [5.899, 8.376, 24.561], [5.572, 3.121, 22.743], [4.081, 10.019, 18.863], [9.614, 9.873, 18.811], [1.042, 1.068, 17.189], [3.344, 2.968, 16.868], [3.049, 6.624, 22.545], [6.801, 6.744, 18.75], [5.575, 6.624, 22.746], [4.458, 1.371, 23.033], [0.649, 4.875, 24.558], [9.549, 8.304, 20.866], [8.298, 10.122, 22.55], [7.046, 10.122, 24.133], [9.708, 4.872, 23.034], [8.341, 8.372, 24.506], [10.297, 4.854, 18.071], [0.65, 8.369, 24.559], [2.996, 6.759, 20.351], [0.267, 8.08, 18.974], [3.854, 2.856, 18.838], [9.157, 1.322, 20.704], [5.043, 1.523, 17.033], [3.937, 4.996, 20.792], [8.297, 6.622, 22.55], [0.325, 6.621, 22.739], [5.898, 4.872, 24.558], [7.014, 8.292, 20.668], [8.443, 4.168, 18.369], [4.461, 4.872, 23.029], [5.896, 1.371, 24.559], [3.044, 3.118, 22.546], [3.089, 1.374, 24.509], [10.497, 3.107, 19.29], [8.294, 3.126, 22.549], [9.579, 4.97, 20.939], [5.577, 10.123, 22.74], [9.444, 6.639, 18.702], [5.692, 4.76, 18.766], [5.588, 8.683, 17.031], [7.736, 4.062, 14.899], [1.059, 0.906, 11.386], [1.591, 0.926, 13.894], [2.64, 6.347, 16.51], [3.59, 8.044, 14.828], [10.187, 5.33, 16.091], [2.241, 3.399, 20.333], [10.156, 10.179, 15.439], [6.505, 8.763, 15.096], [1.059, 8.42, 17.225], [8.857, 2.44, 12.31], [3.153, 9.96, 16.572], [1.558, 6.206, 12.143], [6.432, 2.153, 15.084], [1.77, 8.512, 20.241]]}, "structure_after_r2SCAN": {"cell_angstrom": [10.5, 10.5, 30.0], "elements": "O O O Si O O Si Si O O O O O O Si O O Si Si O O O Si O O Si Si Si Si O O O Si Si O O O O O O O O O Si O Si O O O O O O Si Si Si O Si O Si O Si O O Si O Si Si O O O O O O O Hf O O O Hf O O O Hf O O O O Hf Hf Hf O Hf Hf Hf O Hf Hf O Hf O Hf Hf O O O Hf Hf O O O O O Hf O O O Hf O O O Hf Hf O Hf O Hf Hf O O O O O O O O O Hf O O O O O O O O La O O Ba O Ba O O La Ba La O O Ba O La O", "tags": "001010111011001110000110000011110101011110001100110011000111111100001100212122211211121222112121112111212212211112122212222121111112221122221212111111111111111111", "positions_angstrom": [[1.993, 1.491, 9.033], [4.124, 2.274, 7.636], [2.155, 8.673, 12.755], [9.264, 4.665, 6.112], [8.981, 8.982, 10.221], [5.684, 2.677, 5.605], [4.606, 10.185, 9.733], [4.469, 2.463, 10.983], [8.024, 0.874, 10.404], [8.797, 4.752, 7.667], [7.888, 0.173, 15.325], [0.655, 5.7, 9.778], [2.145, 7.383, 8.097], [10.11, 0.345, 8.789], [6.25, 4.897, 10.859], [10.131, 7.953, 12.432], [3.587, 3.337, 9.918], [0.971, 0.713, 8.026], [4.201, 2.12, 6.031], [4.209, 0.537, 5.668], [8.827, 8.846, 6.122], [3.548, 1.986, 12.228], [8.667, 10.326, 9.362], [0.707, 1.694, 6.743], [6.186, 9.282, 6.101], [2.077, 8.446, 6.864], [9.853, 7.606, 6.432], [4.667, 9.713, 6.489], [3.268, 1.322, 13.703], [4.884, 8.182, 12.544], [7.576, 4.798, 11.787], [6.605, 4.602, 9.296], [0.854, 7.152, 9.061], [8.857, 3.845, 11.523], [7.365, 2.613, 7.736], [5.408, 3.681, 11.505], [4.688, 10.034, 8.078], [3.234, 9.95, 10.448], [1.068, 8.159, 10.332], [7.412, 8.084, 12.091], [4.078, 10.369, 13.688], [10.065, 7.369, 8.058], [2.804, 2.816, 5.458], [7.881, 3.848, 8.653], [5.136, 1.223, 10.177], [8.013, 1.063, 12.034], [1.689, 9.894, 7.468], [1.978, 3.761, 7.735], [9.955, 4.892, 12.189], [5.707, 6.413, 10.9], [3.549, 8.567, 6.188], [7.71, 10.076, 8.125], [3.67, 8.811, 13.399], [0.891, 4.964, 11.242], [2.926, 2.761, 8.603], [8.186, 3.61, 5.439], [1.425, 3.113, 6.349], [5.785, 9.083, 10.222], [8.856, 8.766, 11.819], [8.952, 10.251, 12.519], [5.926, 7.958, 11.35], [2.081, 4.064, 17.316], [6.67, 1.201, 12.824], [1.183, 7.723, 11.89], [9.304, 6.249, 5.695], [7.235, 2.443, 6.113], [7.643, 9.903, 6.514], [7.726, 0.898, 5.823], [8.869, 3.519, 9.924], [1.255, 3.462, 11.16], [0.268, 4.088, 5.779], [0.856, 7.983, 5.88], [8.744, 4.943, 24.455], [1.806, 6.09, 19.217], [2.2, 3.19, 24.079], [4.868, 4.488, 16.526], [8.742, 1.443, 24.451], [0.729, 10.191, 22.694], [10.115, 8.44, 22.98], [4.693, 1.287, 20.844], [8.399, 7.113, 14.784], [0.727, 3.192, 22.692], [6.022, 8.426, 18.98], [3.917, 2.195, 14.878], [7.432, 4.957, 20.632], [3.452, 10.198, 22.496], [4.689, 8.448, 20.846], [2.201, 10.191, 24.082], [2.201, 6.689, 24.075], [7.452, 6.69, 24.083], [7.072, 2.633, 19.462], [8.801, 3.428, 20.242], [4.867, 8.443, 22.978], [3.422, 10.158, 20.476], [3.495, 8.443, 24.448], [8.641, 9.959, 20.381], [8.514, 6.616, 20.324], [4.5, 6.965, 18.686], [7.448, 3.19, 24.08], [2.005, 1.034, 20.065], [5.696, 1.34, 18.986], [9.287, 5.443, 14.551], [1.052, 1.442, 24.508], [7.095, 10.347, 19.134], [3.495, 4.94, 24.446], [10.115, 1.441, 22.98], [0.513, 1.214, 18.862], [6.304, 8.444, 24.508], [5.977, 3.19, 22.69], [4.471, 10.082, 18.81], [9.993, 9.927, 18.752], [1.394, 1.108, 17.158], [3.695, 3.032, 16.809], [3.454, 6.692, 22.492], [7.191, 6.809, 18.712], [5.98, 6.692, 22.693], [4.862, 1.44, 22.98], [1.054, 4.944, 24.505], [9.948, 8.373, 20.814], [8.703, 10.191, 22.497], [7.45, 10.191, 24.08], [10.113, 4.941, 22.98], [8.745, 8.441, 24.453], [10.677, 4.92, 18.031], [1.054, 8.438, 24.506], [3.392, 6.825, 20.306], [0.657, 8.136, 18.954], [4.227, 2.912, 18.759], [9.534, 1.386, 20.646], [5.4, 1.564, 16.973], [4.335, 5.058, 20.735], [8.702, 6.691, 22.497], [0.729, 6.69, 22.686], [6.303, 4.941, 24.505], [7.41, 8.36, 20.624], [8.838, 4.226, 18.33], [4.866, 4.941, 22.976], [6.301, 1.44, 24.506], [3.448, 3.186, 22.493], [3.494, 1.442, 24.456], [10.901, 3.171, 19.245], [8.699, 3.194, 22.496], [9.977, 5.034, 20.877], [5.981, 10.192, 22.687], [9.83, 6.708, 18.651], [6.063, 4.828, 18.732], [5.914, 8.688, 16.973], [8.088, 4.019, 14.824], [1.126, 0.892, 11.428], [1.729, 0.953, 13.903], [3.006, 6.403, 16.524], [3.773, 8.096, 14.805], [10.518, 5.37, 16.047], [2.641, 3.443, 20.297], [10.439, 10.153, 15.546], [6.765, 8.694, 15.014], [1.425, 8.476, 17.196], [8.961, 2.403, 12.268], [3.499, 10.036, 16.54], [1.636, 6.178, 12.098], [6.743, 2.132, 15.061], [2.173, 8.574, 20.197]]}, "run_times": ["melt and quench of 2 cells with the learned potential PET-MAD, 64 runs (162 atoms): 1,986 to 5,332 s each on 4 vCPUs (AMD EPYC, Intel Xeon).", "r²SCAN relaxation, 128 runs (162 atoms): 138 to 1,000 s each on 16 vCPUs (AMD EPYC, Intel Xeon).", "HSE06 single point, 4 runs (162 atoms): 457 to 751 s each on 16 vCPUs (AMD EPYC)."]}